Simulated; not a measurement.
{"formula": "CaWON2", "space_group": "P1", "property": "spin–orbit splittings at the band edges", "method": {"name": "r²SCAN with spin–orbit coupling", "program": "dft", "known_error": "In our tests on 11 semiconductors with no atom heavier than tellurium, r²SCAN's split-off energies were typically 5% under the measured ones (in Carrier and Wei, arXiv:cond-mat/0403409), while its gaps are usually too narrow, and its spin splittings have had only one test against measurement (Sakano et al., arXiv:1205.3005)."}, "notes": ["The bands, and so the gap, were made self-consistent with spin–orbit coupling, with no atom moved.", "Coordinates of k are in the reciprocal axes of the conventional cell.", "The remaining notes are on the crystal's structure and ground state.", "The gap in r²SCAN is typically 20 to 30% too narrow, by our tests."], "values": {"r²SCAN_gap_without_the_coupling_eV": 2.76, "r²SCAN_gap_with_the_coupling_eV": 2.73, "valence_top_at": "near k = (−0.46, 0.04, 0.13)", "conduction_bottom_at": "near k = (0.02, 0.4, 0.23)", "valence_spin_splitting_meV": 17, "valence_spin_splitting_coefficient_α_eV_Å": 0.15, "conduction_spin_splitting_meV": 34}, "structure": {"cell": {"a": 5.335, "b": 5.398, "c": 6.009, "alpha": 63.39, "beta": 89.03, "gamma": 60.72}, "sites": [["Ca", "1a", 0, 0, 0], ["Ca", "1a", 0.2832, 0.4513, 0.8301], ["W", "1a", 0.5112, 0.0178, 0.4798], ["W", "1a", 0.7802, 0.4675, 0.3488], ["O", "1a", 0.2416, 0.9434, 0.6586], ["O", "1a", 0.6836, 0.2477, 0.198], ["N", "1a", 0.0981, 0.45, 0.2073], ["N", "1a", 0.472, 0.8827, 0.1623], ["N", "1a", 0.6311, 0.1763, 0.6361], ["N", "1a", 0.829, 0.5703, 0.623]], "relaxed_in": "r²SCAN", "starting_structure": "a calculated one from the Open Quantum Materials Database"}, "ground_state": {"method": "r²SCAN", "program": "dft", "energy_above_hull_meV_per_atom": 44, "magnetic_order": "none"}, "notes_on_the_results": {"notes": ["Without the coupling, neither edge is a threefold level that lies clear of the other bands, so no split-off energy is given.", "Spins at the valence edge: the band's two branches lie 17 meV apart. The edge lies 0.145 Å⁻¹ from the zone-boundary point k = (0.5, 0, 0), where time reversal makes them meet, and 11 meV higher than the band there. Near that point they part by 2αk, with a linear coefficient α of 0.15 eV Å roughly along [1 −2 −1], under 0.05 roughly along [2 1 −1], and next to nothing at right angles to both. The edge's offset is partly in a direction with less splitting, and parts the levels only as 0.074 Å⁻¹ would at the largest α. The spins keep mostly to one axis, roughly along [1 −3 2]. Their component along it makes up 91% of their squared length, with each direction of k weighted by its splitting squared. Rashba's pattern makes up 28% of the spins' squared length, with the same weights.", "Spins at the conduction edge: the band's two branches lie 34 meV apart, with their spins roughly along [1 1 0]. The edge is a valley away from the k-points at which time reversal makes them meet, so it has no linear coefficient. Of such points the band comes nearest to the edge at the zone-boundary point k = (0, 0.5, 0), 21 meV higher, near which its branches part by 2αk, with α of 0.21 eV Å roughly along [1 0 0], 0.10 roughly along [1 −3 0], and next to nothing at right angles to both."]}, "run_times": {"this_property": ["r²SCAN+SOC single point with band energies (10 atoms, 100 k-points, with a search for the band edges over many further k-points): 48 s on 16 vCPUs (Intel Xeon)."]}}